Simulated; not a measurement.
{"formula": "MgGa", "space_group": "C2/m", "property": "optical response and colour of a metal", "method": {"name": "r²SCAN", "program": "dft", "known_error": "In our tests on 21 metals, its reflectance near 633 nm missed the measured one by 4 percentage points in the median, but by 19 to 28 in copper, TiN and AuAl₂, and in an earlier test by 38 in VN."}, "notes": ["The spectrum is that of independent particles, without local fields or spin–orbit coupling. The free electrons' damping isn't calculated, but taken as 0.1 eV. The transitions between bands are smeared by 0.1 eV, and their lifetimes, which would smooth peaks and dips, are left out.", "A reflectance is a flat surface's at normal incidence, and the colour is that of its mirror reflection in daylight. They and ε are means over polarisations. The film is free-standing and has that mean ε, and the sunlight is AM1.5G. The sphere is far smaller than the wavelength, and a value for a range is a mean over photon energy.", "The lowest plasmon is taken as the first energy at which ε₁ rises through zero with an ε₂ under 2, or under 5 if that zero is sharp. The strongest peak of energy loss can lie far higher. Over 8 eV ε₁ often grazes zero, so the plasmon can be many eV wide, and another zero could have counted. Its energy hasn't been tested against measurement."], "caution": "The crystal's structure or ground state is in some doubt; see the notes after the results.", "values": {"unscreened_plasma_energy_of_free_electrons_eV": 7.69, "least_unscreened_plasma_energy_over_polarisations_eV": 6.89, "polarisation_of_plasmon_and_onset": "in the direction in which the crystal conducts best", "lowest_plasmon_eV": 13.07, "interband_onset_eV": null, "reflectance_percent": {"450 nm": 80, "550 nm": 80, "633 nm": 82, "650 nm": 83}, "permittivity_at_633_nm": {"ε1": -29, "ε2": 22}, "interband_ε2": {"0.5 eV": 134, "0.75 eV": 81, "1 eV": 56, "1.25 eV": 48, "1.5 eV": 37, "2 eV": 21, "3 eV": 9.4, "5 eV": 2.0}, "plasmonic_quality_−ε1/ε2_at_633_nm": 1.3, "colour_CIELAB": {"L*": 92, "a*": 1, "b*": 0, "C*": 1}, "sunlight_absorbed_by_an_opaque_piece_percent": 17, "daylight_through_a_10_nm_film_percent": 15, "width_of_hyperbolic_range_eV": 0.0, "absorption_of_a_small_sphere_in_water_um2_per_um3": {"400 to 700 nm": 7.0, "700 to 1350 nm": 1.6}, "mean_interband_ε2_from_800_to_2500_nm": 65}, "structure": {"cell": {"a": 19.797, "b": 3.082, "c": 4.931, "beta": 93.71}, "sites": [["Mg", "4i", 0.07, 0, 0.3544], ["Mg", "4i", 0.1786, 0, 0.8844], ["Ga", "4i", 0.3036, 0, 0.6184], ["Ga", "4i", 0.4482, 0, 0.1566]], "relaxed_in": "r²SCAN", "starting_structure": "a calculated one from the Alexandria database"}, "ground_state": {"method": "r²SCAN", "program": "dft", "energy_above_hull_meV_per_atom": 53, "magnetic_order": "none"}, "notes_on_the_results": {"notes": ["The free electrons' plasma energy is 7.69 eV (8.5 along b, 7.6 at 16° from a and 6.9 at 12° from c). The plasmon is given for light polarised in the direction in which the crystal conducts best. With the transitions between bands, the lowest plasmon lies at 13.07 eV, where that polarisation's ε₁ rises through zero and ε₂, with the free electrons' part, is 0.08.", "For light polarised in the direction in which the crystal conducts best, the ε₂ of the transitions between bands is already over 1 at 0.3 eV, the lowest energy that is looked at, so no onset is given. A clear window, in which it stays under 1 just above the plasmon, is looked for only where the plasmon lies under 5 eV.", "At 633 nm, depending on the polarisation, the reflectance runs from 79 to 85%, a contrast of 6 points.", "The absorption of a small sphere of it in water has no strong, clear peak between 0.5 and 5 eV, but rises to 65 μm² per μm³ by 5 eV. The sphere's plasmon needs ε₁ near −3.5 and a small ε₂.", "The remaining notes are on the crystal's structure and ground state.", "The crystal lies 53 meV per atom above another structure of this formula, one built by analogy with a form of CaGa, in space group Cmcm.", "Another structure of this formula, one from the Materials Project in space group I4_1/a, lies 45 meV per atom below the crystal."]}, "run_times": {"this_property": ["r²SCAN single point with independent-particle optics (8 atoms, 450 k-points, 225-point k-mesh for the optics, 93 bands, k·p interpolation between the k-points): 3.0 min on 4 vCPUs (Intel Xeon)."]}}